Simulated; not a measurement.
{"formula": "CsAlO2", "space_group": "Fd-3m", "property": "electronic permittivity and Born charges", "method": {"name": "HSE06 perturbation theory, with the ions held, on the structure from r²SCAN", "program": "dft", "known_error": "In our tests of HSE06 on 19 crystals without moments, the electronic permittivity was typically 2% from the measured one, and at worst 35% too low."}, "notes": ["The indices and the reflectance, at normal incidence, hold well below the gap and above the vibrations, and the polarisability is by Clausius and Mossotti's relation.", "Tensors have x along a and y in the plane of a and b, and a Born tensor is that of the atom at its site's listed position, with a row for each direction of the field.", "The structure's stability wasn't tested in HSE06.", "The remaining notes are on the crystal's structure and ground state.", "The gap in r²SCAN is typically 20 to 30% too narrow, by our tests."], "values": {"electronic_permittivity": 3.0, "refractive_index": 1.73, "principal_refractive_indices": [1.733, 1.733, 1.733], "birefringence": 0.0, "reflectance_below_the_gap": 0.072, "electronic_polarisability_Å3_per_formula_unit": 6.41, "electronic_permittivity_tensor": [[3.0, 0, 0], [0, 3.0, 0], [0, 0, 3.0]], "born_charges_e": [{"site": "Cs", "mean": 1.39}, {"site": "Al", "mean": 2.62}, {"site": "O", "mean": -2.01, "tensor": [[-2.01, -0.32, -0.32], [-0.32, -2.01, -0.32], [-0.32, -0.32, -2.01]]}]}, "structure": {"origin_choice": 2, "cell": {"a": 8.126}, "sites": [["Cs", "8a", 0.125, 0.125, 0.125], ["Al", "8b", 0.375, 0.375, 0.375], ["O", "16d", 0.5, 0.5, 0.5]], "relaxed_in": "r²SCAN", "starting_structure": "a measured one from the Crystallography Open Database"}, "ground_state": {"method": "r²SCAN", "program": "dft", "energy_above_hull_meV_per_atom": 0, "magnetic_order": "none"}, "run_times": {"this_property": ["HSE06 single point (8 atoms, 16 k-points): 7 s on 16 vCPUs (Intel Xeon).", "HSE06 DFPT permittivity and Born charges with their ground state (8 atoms, 16 k-points, further k-points of its own for the field's response): 8 s on 16 vCPUs (AMD EPYC).", "Together these used 4.0 vCPU-minutes."]}}